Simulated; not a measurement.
{"formula": "CuF", "space_group": "I4_1/amd", "property": "Bader charges", "method": {"name": "r²SCAN, with Bader's analysis of the density", "program": "our DFT code", "known_error": "In our tests on over 100 crystals, our DFT code's and VASP's mean charges of an element differed by 0.01 e in the median, and by about 0.3 e at most, in perchlorates, where our DFT code's match a calculation with all the electrons."}, "notes": ["A Bader charge is not an oxidation state: in a salt it's usually smaller, and in an alloy it also counts how the atoms share the space.", "Our own script averages the atoms' charges, and gives any maximum of the density on a bond between two like atoms of a non-metal or metalloid to those atoms.", "The remaining notes are on the crystal's structure and ground state.", "r²SCAN puts Cu's and Ag's filled d levels too high, so such a compound's gap is typically 1 to 2 eV too narrow, and can close."], "values": {"mean_charges_e": {"Cu": 0.67, "F": -0.67}, "mean_basin_volumes_Å3": {"Cu": 13.5, "F": 14.1}}, "structure": {"origin_choice": 2, "cell": {"a": 5.41, "c": 7.54}, "sites": [["Cu", "8c", 0, 0, 0], ["F", "8e", 0, 0.25, 0.1669]], "relaxed_in": "r²SCAN", "starting_structure": "a calculated one from the Open Quantum Materials Database"}, "ground_state": {"method": "r²SCAN", "program": "our DFT code", "energy_above_hull_meV_per_atom": 244, "magnetic_order": "none"}, "run_times": {"this_property": ["Our DFT code, r²SCAN single point with Bader charges (8 atoms, 7×7×7 k-mesh): 11 s on 4 vCPUs (Intel Xeon)."]}}